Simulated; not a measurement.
{"formula": "PuRuB2", "space_group": "Pnma", "property": "relaxed structure and formation energy", "method": {"name": "r²SCAN", "program": "dft", "known_error": "On compounds of Pa to Cm in our tests, with or without rVV10, it missed over 50 measured formation enthalpies by 0.07 to 0.08 eV per atom and 147 volumes by 2.2% on average."}, "notes": ["A learned potential took the relaxation's first steps, and DFT finished it. No distortion of lower symmetry was looked for, except any that an order of spins or orbitals brings, so the crystal may be unstable against one.", "The values with spin–orbit coupling rest on a further run, with no atom moved and the spins started along c. All the others leave it out. With Pa to Cm we haven't tested the coupling's effect on the formation energy, which can differ much between functionals.", "The hull is built from a list of measured and predicted phases of these elements, in the same method. Most of those were relaxed by a learned potential and then loosely by DFT, which in a few left the potential's cell as it was.", "In our tests the cohesive energies of 22 transition metals missed by 0.4 eV per atom on average, and a compound carries its elements' errors in proportion.", "In our tests the cohesive energies of Th to Cm missed by up to 1 eV per atom.", "The density takes Pu's mass number as 244.", "The states at the Fermi level are averaged over about 0.1 eV.", "Our list of phases has no other structure of this formula, so none was compared.", "A partly filled 5f shell has several states in r²SCAN, and a calculation can end in one that is up to 0.1 eV per atom above the lowest, with another gap and another ranking of the magnetic orders. In our tests, r²SCAN's volumes for metals with moments on plutonium ran from 6% too small to 10% too large.", "The moments on plutonium are the spins alone, without the orbital moment, which opposes the spin and is usually as large or larger. The real moments on plutonium, and their order, may be quite different, and in many such metals they vanish. With five 5f electrons plutonium's real moment is about 1 μB at most, and with six it is zero, so a larger spin here doesn't mean a larger real moment.", "Plutonium has no stable isotope, so this crystal is radioactive.", "DFT can miss strong correlation in the 5f bands of plutonium, so the real states at the Fermi level may be quite different.", "r²SCAN can give a metal moments that are too large, or that the real one lacks, and can choose the wrong order."], "values": {"formation_energy_eV_per_atom": -0.553, "energy_above_hull_meV_per_atom": 0, "cohesive_energy_eV_per_atom": 6.03, "band_gap_eV": 0.0, "states_at_fermi_level_per_eV_per_atom": 0.52, "unenhanced_sommerfeld_coefficient_mJ_per_K2_per_mol_of_atoms": 1.22, "density_g_per_cm3": 12.19, "volume_Å3_per_atom": 12.49, "magnetic_order": "ferromagnetic", "kind_of_order_is_decided_in_this_method": true, "net_moment_μB_per_formula_unit": 4.29, "formation_energy_with_spin_orbit_eV_per_atom": -0.583, "band_gap_with_spin_orbit_eV": 0.0, "states_at_fermi_level_with_spin_orbit_per_eV_per_atom": 0.44, "dimensions_of_bonding": 3, "is_polar": false, "nearest_neighbours_Å": {"B–B": 1.73, "Ru–B": 2.25, "Pu–B": 2.65}, "neighbours": {"Pu": "8 B at 2.65 to 2.92 Å, 6 Ru at 2.82 to 3.24 Å and 4 Pu (2 at 3.13 and 2 at 3.36 Å)", "Ru": "6 B (4 at 2.25 and 2 at 2.34 Å), 6 Pu at 2.82 to 3.24 Å and 2 Ru at 3.01 Å", "B": "2 B at 1.73 and 1.81 Å (122° apart), 3 Ru (2 at 2.25 and 1 at 2.34 Å) and 4 Pu at 2.65 to 2.92 Å"}, "lowest_mixture_of_other_formulas": [{"formula": "PuRuB4", "space_group": "Pbam", "share_of_atoms": 0.667, "formation_energy_eV_per_atom": -0.607, "structure_is_from": "the Materials Project"}, {"formula": "Pu4Ru3", "space_group": "C2/m", "share_of_atoms": 0.194, "formation_energy_eV_per_atom": -0.273, "structure_is_by_analogy": true}, {"formula": "PuRu2B2", "space_group": "Fddd", "share_of_atoms": 0.139, "formation_energy_eV_per_atom": -0.498, "structure_is_by_analogy": true}], "energy_above_that_mixture_meV_per_atom": -26}, "structure": {"cell": {"a": 5.786, "b": 5.368, "c": 6.436}, "sites": [["Pu", "4c", 0.0021, 0.25, 0.1567], ["Ru", "4c", 0.3075, 0.25, 0.815], ["B", "8d", 0.1263, 0.0885, 0.5365]], "relaxed_in": "r²SCAN", "before_relaxation": {"source": "a calculated one from the Materials Project", "space_group": "Pnma", "cell": {"a": 5.781, "b": 5.365, "c": 6.433}, "sites": [["Pu", "4c", 0.0018, 0.25, 0.157], ["Ru", "4c", 0.3076, 0.25, 0.8155], ["B", "8d", 0.127, 0.0883, 0.5362]]}}, "notes_on_the_results": {"notes": ["The formation energy is relative to distorted δ-Pu (not its usual form, antiferromagnetic in r²SCAN, unlike the real metal), hcp Ru and α-rhombohedral B.", "The relaxed crystal is itself among the listed phases, one from the Materials Project, and the Materials Project or the COD lists a sample in its space group."]}, "run_times": {"relaxation_and_ground_state": ["r²SCAN single point (16 atoms, 48 k-points, spin-polarised): 41 s on 4 vCPUs (AMD EPYC).", "r²SCAN single point, 19 runs (spin-polarised): from 37 s (16 atoms, 240 k-points, light settings) to 3.1 min (32 atoms, 256 k-points) on 16 vCPUs (AMD EPYC), summing to 23 min.", "r²SCAN relaxation, 3 runs (spin-polarised): from 2.8 min (16 atoms, 200 k-points, 8 steps) to 4.2 min (32 atoms, 120 k-points, 7 steps) on 16 vCPUs (AMD EPYC), summing to 11 min.", "r²SCAN single point with band energies (16 atoms, 512 k-points, bands at 210 k-points, spin-polarised): 2.0 min on 16 vCPUs (AMD EPYC).", "r²SCAN single point with density of states (16 atoms, 108 k-points, 864-point k-mesh for the density of states, spin-polarised): 47 s on 16 vCPUs (AMD EPYC).", "r²SCAN+SOC single point with density of states (16 atoms, 108 k-points, 864-point k-mesh for the density of states): 6.5 min on 16 vCPUs (AMD EPYC).", "Together these used 12 vCPU-hours."]}}